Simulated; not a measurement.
{"formula": "Li2CoO3", "space_group": "C2/m", "property": "relaxed structure and formation energy", "method": {"name": "r²SCAN+U (U = 2.3 eV on Co)", "program": "dft", "known_error": "On oxides and halides with a U in our tests, it missed measured formation enthalpies by 0.03 eV per atom and volumes by 1% on average. Its competing phases and elements may have used any of our builds. Put on one zero, their energies agreed within 0.13 meV per atom in nine of ten, but about one magnetic run in fifty ended in another state."}, "notes": ["A learned potential took the relaxation's first steps, and DFT finished it. No distortion of lower symmetry was looked for, except any that an order of spins or orbitals brings, so the crystal may be unstable against one.", "The hull is built from a list of measured and predicted phases of these elements, in the same method. Most of those were relaxed by a learned potential and then loosely by DFT, which in a few left the potential's cell as it was.", "The energies of the metals with a U, and of O₂, F₂ and Cl₂, each have a shift that is fitted to measured formation enthalpies.", "A label such as Li1 counts that element's sites, in the structure's order.", "The formation energy is relative to bcc Li, Co's fitted energy and O₂'s fitted energy.", "The relaxed crystal is itself among the listed phases, one from the Materials Project.", "In our tests on oxides, the gap in r²SCAN with a U missed measured ones by 0.5 eV on average, and was about as often too wide as too narrow.", "r²SCAN+U can choose the wrong magnetic order, or give one to a crystal that really has none."], "caution": "Some of these results are doubtful; see the notes after them.", "structure": {"cell": {"a": 4.884, "b": 8.361, "c": 4.971, "beta": 109.84}, "sites": [["Li", "2a", 0, 0, 0], ["Li", "2d", 0, 0.5, 0.5], ["Li", "4g", 0, 0.3397, 0], ["Co", "4h", 0, 0.1706, 0.5], ["O", "4i", 0.2176, 0, 0.7239], ["O", "8j", 0.2496, 0.1811, 0.2766]], "relaxed_in": "r²SCAN+U (U = 2.3 eV on Co)", "before_relaxation": {"source": "a calculated one from the Materials Project", "space_group": "C2/m", "cell": {"a": 4.872, "b": 8.343, "c": 4.945, "beta": 109.75}, "sites": [["Li", "2a", 0, 0, 0], ["Li", "2d", 0, 0.5, 0.5], ["Li", "4g", 0, 0.3412, 0], ["Co", "4h", 0, 0.1707, 0.5], ["O", "4i", 0.219, 0, 0.7256], ["O", "8j", 0.2482, 0.1808, 0.2762]]}}, "values": {"formation_energy_eV_per_atom": -1.682, "energy_above_hull_meV_per_atom": 0, "band_gap_eV": 1.56, "gap_is_direct": true, "least_direct_gap_eV": 1.56, "density_g_per_cm3": 4.2, "volume_Å3_per_atom": 7.96, "magnetic_order": "antiferromagnetic", "kind_of_order_is_decided_in_this_method": true, "net_moment_μB_per_formula_unit": 0.0, "dimensions_of_bonding": 3, "is_polar": false, "nearest_neighbours_Å": {"Co–O": 1.83, "Li–O": 2.0}, "neighbours": {"Li1": "6 O (2 at 2.00 and 4 at 2.13 Å) [LiO₆ octahedron, angles 83 to 97°]", "Li2": "6 O (4 at 2.02 and 2 at 2.05 Å) [LiO₆ octahedron, angles 83 to 97°]", "Li3": "6 O (2 at 2.00, 2 at 2.07 and 2 at 2.13 Å) [LiO₆ octahedron, angles 82 to 99°]", "Co": "6 O (2 at 1.83, 2 at 1.90 and 2 at 1.91 Å) [CoO₆ octahedron, angles 83 to 95°]", "O1": "2 Co at 1.90 Å and 4 Li (1 at 2.00, 1 at 2.05 and 2 at 2.07 Å)", "O2": "2 Co at 1.83 and 1.91 Å and 4 Li (1 at 2.00, 1 at 2.02 and 2 at 2.13 Å)"}, "shortest_distances_of_other_pairs_Å": {"Li–Li": 2.68, "Li–Co": 2.75, "Co–Co": 2.78}, "lowest_mixture_of_other_formulas": [{"formula": "Li7Co5O12", "space_group": "C2/m", "share_of_atoms": 0.8, "formation_energy_eV_per_atom": -1.69, "structure_is_from": "the Materials Project"}, {"formula": "Li2O2", "space_group": "P6_3/mmc", "share_of_atoms": 0.2, "formation_energy_eV_per_atom": -1.602, "structure_is_from": "the Materials Project"}], "energy_above_that_mixture_meV_per_atom": -10}, "notes_on_the_results": {"notes": ["Through their 6 O, Li1 and Li3 each share edges with 8 Li and 4 Co, and corners with 2 Li (Li–O–Li 171°) and 4 Co. Through its 6 O, Li2 shares edges with 6 Li and 6 Co, and corners with 6 Li (Li–O–Li 171°). Through its 6 O, Co shares edges with 9 Li and 3 Co, and corners with 6 Li.", "Another structure of this formula, one built by analogy with a form of Li₂IrO₃, in space group Fddd, is level with the crystal, and has nearly the same volume.", "Occupations of the d shells' natural orbitals, out of 1 for each spin, with U = 2.3 eV on Co: Co, majority 1.00 × 3, 0.54, 0.51 and minority 0.99 × 2, 0.49, 0.35, 0.22.", "The electrons with a U may settle in several states, and this is the lowest that a search found in this cell.", "The band gap is direct, at the zone-boundary point k = (0, 1, 0). Here k is in the reciprocal axes of the conventional cell."]}, "run_times": {"relaxation_and_ground_state": ["The learned potential PET-OMat, first guess at the structure, which DFT may not use (12 atoms): 9 s on 4 vCPUs (AMD EPYC).", "r²SCAN+U single point, 26 runs: from 7 s (12 atoms, 100 k-points, light settings) to 33 s (12 atoms, 96 k-points, spin-polarised) on 4 vCPUs (Intel Xeon), summing to 8.3 min.", "r²SCAN+U single point, 12 runs (spin-polarised): from 9 s to 35 s (both of those: 12 atoms, 448 k-points) on 16 vCPUs, summing to 3.8 min.", "r²SCAN+U search for the lowest filling of the orbitals, 3 runs (12 atoms, 3×3×3 k-mesh, spin-polarised, light settings): 20 s to 5.8 min each on 4 vCPUs (Intel Xeon), summing to 9.6 min.", "r²SCAN+U relaxation, 2 runs (12 atoms, spin-polarised): 15 s (100 k-points, 6 steps) and 21 s (96 k-points, 9 steps) on 16 vCPUs (Intel Xeon).", "r²SCAN+U single point with band energies, 2 runs (12 atoms, 448 k-points, spin-polarised): 26 s (bands at 5 k-points) and 40 s (bands at 185 k-points) on 16 vCPUs (Intel Xeon).", "Together these used 2.7 vCPU-hours."]}}